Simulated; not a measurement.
{"formula": "AgGaO2", "space_group": "R-3m", "property": "point defect", "of": {"defect": "O vacancy"}, "method": {"name": "HSE06 supercell at one k-point, with the atoms relaxed from where r²SCAN left them after a search in PBEsol, and corrected for its size, with r²SCAN's changes of energy in a larger supercell of 140 atoms", "program": "VASP 6.6.1, with our DFT code for the band gap and the permittivities, and pydefect 0.10.1 for the correction", "known_error": "Seven anion vacancies' levels were 0.5 eV from measured ones on average; those tests had no larger supercell and no relaxation in the hybrid."}, "notes": ["Charges from +2 to 0 were calculated, in a supercell of 72 atoms whose images lie 9.7 Å apart. There, at one mean-value k-point, away from Γ, VASP relaxed seven defect structures with PBEsol, and then, with r²SCAN, the best at each charge that the defect held. A relaxation stops, often at its first step in the second functional, once it is predicted to gain under 4 meV more in the first or 8 meV in the second, and that gain is counted. One that runs out of steps may have up to 50 meV left. The size correction (after Kumagai and Oba) uses a static permittivity of 8.3 to 11.8 by axis.", "The remaining notes are on the crystal's structure and ground state.", "r²SCAN puts Cu's and Ag's filled d levels too high, so such a compound's gap is typically 0.8 to 1.5 eV too narrow, and can close."], "caution": "Some of these results are doubtful; see the notes after them.", "values": {"host_band_gap_eV": 2.02, "stable_charges": [2, 1, 0], "further_charges_may_be_stable": true, "transition_levels": [{"charges": "+2/+1", "above_valence_band_eV": 0.94, "below_conduction_band_eV": 1.08}, {"charges": "+1/0", "above_valence_band_eV": 1.39, "below_conduction_band_eV": 0.63}], "capture_of_a_carrier": {"charge_before": 2, "captures": "electron", "zero_phonon_line_eV": 1.08, "relaxation_energy_eV": 0.37, "mean_phonon_energy_meV": 46, "huang_rhys_factor": 7.9, "classical_barrier_to_nonradiative_capture_eV": 0.35, "emission_peak_if_radiative_eV": 0.71, "emission_width_at_300_K_eV": 0.36}}, "structure": {"cell": {"a": 2.984, "c": 18.626}, "sites": [["Ag", "3a", 0, 0, 0], ["Ga", "3b", 0, 0, 0.5], ["O", "6c", 0, 0, 0.1128]], "relaxed_in": "r²SCAN", "starting_structure": "a calculated one from the Open Quantum Materials Database"}, "ground_state": {"method": "r²SCAN", "program": "our DFT code", "energy_above_hull_meV_per_atom": 0, "magnetic_order": "none"}, "notes_on_the_results": {"notes": ["VASP then relaxed the perfect cell and three of the defect's structures in HSE06, on the same lattice. The perfect cell's atoms hardly moved. The valence-band top is the perfect cell's highest level, moved by r²SCAN's step from its k-point to the true top, and the gap of 2.0 eV is HSE06's by our DFT code.", "With r²SCAN, VASP also relaxed the states that are stable or nearly so in a larger supercell, of 140 atoms whose images lie 12.9 Å apart, and corrected them likewise. That changed their energies by +0.04 eV at +2, −0.04 eV at +1 and −0.06 eV at 0. HSE06 wasn't run in that cell, and its energies at those charges are given the same changes.", "As the Fermi level rises through the gap, the defect's charge goes from +2 to +1, then 0. (+2/+1) lies 0.94 eV above the valence-band top and 1.08 eV below the conduction-band bottom. (+1/0) lies 1.39 eV above the valence-band top and 0.63 eV below the conduction-band bottom. No negative state was found to be stable in the gap.", "Counting from the valence-band top, the study from r²SCAN's energies, in the same gap, has (+2/+1) at 0.91 eV; (+1/0) at 1.29 eV.", "At a charge of +2, its 3 nearest Ga (at first 1.99 Å away) move about 0.25 Å outwards, and its nearest Ag (at first 2.10 Å away) moves by under 0.05 Å on average. At a charge of +1, with one unpaired electron, its 3 nearest Ga (at first 1.99 Å away) move about 0.15 Å outwards, and its nearest Ag (at first 2.10 Å away) moves about 0.2 Å inwards. At a charge of 0, its 3 nearest Ga (at first 1.99 Å away) move about 0.05 Å outwards, and its nearest Ag (at first 2.10 Å away) moves about 0.65 Å inwards.", "The defect's own relaxation in HSE06 gained 0.02 eV at +2, 0.02 eV at +1 and 0.02 eV at 0.", "At a charge of +2 the defect can capture an electron from the conduction-band bottom, which frees 1.08 eV. The atoms then move, by 2.6 amu^½ Å in mass-weighted distance, and give 0.37 eV to phonons, so the emission peaks at 0.71 eV. Of that relaxation, 0.15 eV is the correction for the cell's size, mostly for the ions' polarisation beyond it. The motion and its forces are only those within the cell. By the forces that set off that motion, the phonons' mean energy is 46 meV, and so the Huang–Rhys factor is 7.9. That makes the band 0.31 eV wide at half its height in the cold, and 0.36 eV at 300 K. The two states' parabolas cross 0.35 eV up, which is the classical barrier to capture without light. Any error in HSE06's gap passes into these energies. Stiff modes rule the phonons' mean energy, so the Huang–Rhys factor is a lower bound. In our one test, HSE06 put the emission of C in GaN 0.6 eV too low.", "No run was made at a negative charge, since the search stops where PBEsol shows no level of the defect's own for more electrons, so such a state isn't ruled out."]}, "run_times": {"this_property": ["Our DFT code, r²SCAN single point (4 atoms, 256 k-points): 5 s on 4 vCPUs (AMD EPYC).", "Our DFT code, HSE06 single point with band energies (4 atoms, 432 k-points, bands at 1 k-point): 19 s on 16 vCPUs (AMD EPYC).", "Our DFT code, r²SCAN single point with band energies (4 atoms, 400 k-points, bands at 4 k-points): 6 s on 4 vCPUs (AMD EPYC).", "Our DFT code, r²SCAN DFPT Γ-point phonons, permittivity and Born charges with their ground state (4 atoms, 432 k-points, further k-points of its own for the field's response): 28 s on 4 vCPUs (AMD EPYC).", "pydefect, finite-size charge corrections, 12 runs: 2 to 6 s each on 4 vCPUs, summing to 33 s.", "Its runs, timed or not, include those on the perfect crystal, and the semilocal search for the defect's structures."]}}